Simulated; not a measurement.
{"property": "XPS core-level shifts at a defect", "host": "4H-SiC", "formula": "SiC", "space_group": "P6_3mc", "defect": "N on a site of C next to N on a site of C", "symbol": "N_C–N_C(0)", "charge": 0, "series": ["Core-level shifts of N in 4H-SiC", "Core-level shifts of the host's atoms around a guest on a site of C next to N on a site of C in 4H-SiC"], "method": "Every value is calculated by DFT, and not measured, in the plane-wave PAW program VASP 6.6.1. The cell has 160 sites, on a lattice from r²SCAN in our DFT code, with one mean-value k-point, a cutoff of 410 eV and the PAW files C, N and Si_GW. The start is the lowest state of this charge in an earlier search of many sites, shapes and spins, in r²SCAN and HSE06. Its relaxation is in the meta-GGA r²SCAN, as a closed shell. That state's bonds, charges and core levels are used to choose at most three atoms, within 5.5 Å of the defect. On that structure, r²SCAN, the screened hybrid HSE06 and the GGA PBEsol give each one's binding energy as the difference of two total energies (ΔSCF), without and with a whole core hole. Its electron leaves the cell, the valence electrons relax, and the atoms and the other core electrons are held. The hole has no spin, and there is no spin–orbit coupling. Such an energy holds a constant of the PAW file, so only its shift is given, from a reference in the same supercell. Our own code aligns each cell with the perfect one by its far atoms' core levels, and takes out the potential of a charged defect's images, as Kumagai and Oba's point charges (Phys. Rev. B 89, 195205) in the crystal's calculated static permittivity. Bader charges are from critic2, with the smooth valence density summed in the whole density's basins, so they can differ from all-electron ones. The warm-ups start from neutral atoms' density, which in a charged cell draws a harmless warning from VASP's mixer (BRMIX).", "definitions": "A positive shift is to a higher binding energy. It's that between two peaks of one sample, with one Fermi level, in the limit of few defects. A defect that moves the Fermi level also moves all the peaks together, which isn't counted. A charged defect's own potential is counted, with no screening by free carriers or by a nearby defect of the other sign. The initial-state part is from the Kohn–Sham core level in the ground state, and the screening part is the rest, which is negative where the electrons screen the hole better than at the reference. The final state is the one that an SCF with a closed shell reached, and there are no satellites, widths or intensities. Few atoms lie beside a dilute defect, so a shift doesn't show that its peak could be seen. A small v is a vacancy.", "lab_check": "This method missed its lab check, whose mark was a mean miss of 25%. On 36 shifts of a host's atom with one or two known bonds changed, r²SCAN's mean miss was 0.63 eV, or 56% of the measured shifts' mean size (59% in HSE06 and 52% in PBEsol). Of the 34 that were measured at 0.3 eV or more, it gave 33 the right sign and 1 almost no shift, but it gave the smaller shift of Si–H in silicon the wrong sign. All are lines of O, C, Si, Ge or As, so no metal's line was checked, and none was measured at a lone defect in a bulk crystal. They are of the same bond at a surface, at an interface or in a film, where its strain, screening and charge differ. Our shift was too large in 13 of the 14 where our defect was charged (mostly O–H), and too small in 15 of the 22 where it was neutral. On 6 shifts between two forms of a guest, mostly in heavily doped or implanted samples, r²SCAN's mean miss was 2.55 eV (89%), with every sign right. Most of that miss is from two shifts in SiO₂ between forms of opposite charge, which it made about 2.5 times too large.", "known_error": "In our tests in r²SCAN, a cell about twice as large moved 35 shifts at 16 charged defects by a mean 0.02 eV (1.5% of their mean size) and at most 0.08, and 12 shifts at 6 neutral ones by a mean 0.04 eV (6%) and at most 0.15, at a deep defect in silicon. A cutoff of 600 eV with harder PAW files for the light elements moved 20 shifts by a mean 0.01 eV (0.7%). Like atoms' core levels in the perfect cells differ by up to 0.04 eV, and mostly by under 0.01, so a shift of under 0.1 eV means little. Searching 61 defects again, with three times the random moves, found a lower state at 7 of their 183 stable charges (4%).", "notes": ["In our tests on a few gas molecules, the frozen core of this PAW file for Si made Si 2p shifts about 10% larger than all-electron ΔSCF's in PySCF with bonds to F or Cl, and about 20% with bonds to O."], "lines": [{"line": "N 1s", "atom": "N1", "which": "the defect's own N", "neighbours_in_r²SCAN": "4 Si at 1.82 to 2.02 Å", "Bader_charge_in_r²SCAN_e": -2.32, "against": "the line of N_C(+1) in the same crystal", "shift_eV": {"r²SCAN": -1.01, "HSE06": -1.06, "PBEsol": -0.93}, "agreement_between_methods": "The three methods agree on the sign. They span 0.13 eV, or 13% of their mean size.", "parts_in_r²SCAN_eV": {"initial_state": -0.84, "screening": -0.17}, "alignment_and_images_included_in_r²SCAN_eV": -0.33, "reference_sites_in_r²SCAN": [{"neighbours": "4 Si at 1.91 to 1.92 Å", "Bader_charge_e": -2.29}]}, {"line": "N 1s", "atom": "N2", "which": "the defect's own N", "neighbours_in_r²SCAN": "3 Si at 1.79 to 1.80 Å", "Bader_charge_in_r²SCAN_e": -2.26, "against": "the line of N_C(+1) in the same crystal", "shift_eV": {"r²SCAN": -1.69, "HSE06": -1.72, "PBEsol": -1.6}, "agreement_between_methods": "The three methods agree on the sign. They span 0.12 eV, or 7% of their mean size.", "parts_in_r²SCAN_eV": {"initial_state": -1.8, "screening": 0.11}, "alignment_and_images_included_in_r²SCAN_eV": -0.33, "reference_sites_in_r²SCAN": [{"neighbours": "4 Si at 1.91 to 1.92 Å", "Bader_charge_e": -2.29}]}, {"line": "Si 2p", "atom": "Si8", "which": "the Si whose bonds the defect changes most, or one of several such, which is on or near a site of its own, 1.9 Å from the nearest part of the defect", "neighbours_in_r²SCAN": "2 C at 1.84 Å, 1 N at 1.86 Å and 3 Si at 2.40 to 2.58 Å", "Bader_charge_in_r²SCAN_e": 1.83, "against": "the line of Si on the same kind of site in the perfect crystal", "shift_eV": {"r²SCAN": -0.35, "HSE06": -0.36, "PBEsol": -0.27}, "shift_from_the_mean_line_of_all_its_sites_eV": {"r²SCAN": -0.36, "HSE06": -0.38, "PBEsol": -0.29}, "agreement_between_methods": "The three methods agree on the sign. They span 0.09 eV, or 28% of their mean size.", "parts_in_r²SCAN_eV": {"initial_state": -0.02, "screening": -0.33}, "alignment_and_images_included_in_r²SCAN_eV": 0.01, "reference_sites_in_r²SCAN": [{"is_this_atom's": true, "share": 0.5, "neighbours": "4 C at 1.88 to 1.89 Å", "Bader_charge_e": 2.74, "shift_from_the_mean_eV": -0.02}, {"share": 0.5, "neighbours": "4 C at 1.89 to 1.90 Å", "Bader_charge_e": 2.73, "shift_from_the_mean_eV": 0.02}]}], "structure_in_r²SCAN": {"shape": "One N lies on a 4-fold site of C, with 4 Si at 1.82 to 2.02 Å. One N lies on a 4-fold site of C, with 3 Si at 1.79 to 1.80 Å. Those two atoms are 3.23 Å apart. Of the host's other atoms, these have drawn together: Si–Si from 3.08 to 2.40 Å, Si–Si from 3.08 to 2.58 Å and Si–Si from 3.08 to 2.58 Å. The site of C that holds N is of kind 2 of 2, which has 4 Si at 1.89 Å in the perfect crystal. The site of C that holds N is of kind 1 of 2, which has 4 Si at 1.88 to 1.90 Å in the perfect crystal.", "largest_force_eV_per_Å": 0.03, "triplet_above_the_closed_shell_at_this_structure_and_k_point_eV": 1.42, "nearest_and_most_shifted_atoms": {"columns": "atom, x, y and z (Å from the defect's middle), Bader charge (e), and initial-state shift (eV; C 1s, N 1s and Si 2p) from its own site in the perfect crystal, or for one of the defect's own atoms from its reference", "rows": ["N1 0.001 0.916 1.332 -2.32 -0.84", "N2 -0.001 -0.916 -1.332 -2.26 -1.80", "Si3 1.510 -1.624 -0.674 +2.81 +0.38", "Si4 -1.513 -1.628 -0.676 +2.81 +0.39", "Si5 0.000 -0.749 -3.128 +2.80 +0.36", "Si6 1.543 0.132 1.891 +2.79 +0.51", "Si7 -1.544 0.128 1.890 +2.79 +0.54", "Si8 0.000 1.672 -0.368 +1.83 -0.02", "Si9 -0.002 2.905 1.697 +2.55 +0.30", "C10 1.538 -3.397 -1.269 -2.74 -0.04", "C11 -1.545 -3.404 -1.272 -2.73 -0.01", "C12 1.516 -1.603 1.215 -2.74 +0.17", "C13 -1.520 -1.611 1.214 -2.74 +0.20", "C14 1.533 0.167 3.763 -2.73 +0.10", "C15 -1.536 -1.612 -3.781 -2.74 +0.04", "C16 -1.538 0.165 3.761 -2.73 +0.10", "C17 -1.600 3.782 1.271 -2.76 -0.19"]}, "references": {"N_C(+1)": "One N lies on a 4-fold site of C, with 4 Si at 1.91 to 1.92 Å. The site of C that holds N is of kind 1 of 2, which has 4 Si at 1.88 to 1.90 Å in the perfect crystal."}, "primitive_cell_Å": ["3.0779 0.0000 0.0000", "-1.5390 2.6655 0.0000", "0.0000 0.0000 10.0772"], "supercell_matrix": [[0, 4, 0], [2, -1, -1], [-5, -2, 0]], "nearest_image_Å": 12.3}, "run_times": ["r²SCAN relaxation in VASP, with core levels and a triplet's single point, 2 runs (160 atoms): 301 to 338 s each on 16 vCPUs (AMD EPYC).", "r²SCAN relaxation of the perfect cell in VASP, with core levels and Bader charges (160 atoms): 369 s on 16 vCPUs (AMD EPYC).", "r²SCAN single point in VASP, and its Bader charges in critic2, 3 runs (160 atoms): 153 to 254 s each on 16 vCPUs (AMD EPYC).", "r²SCAN single points without a core hole and with each, in VASP, from a semilocal warm-up, 4 runs (160 atoms): 234 to 863 s each on 16 vCPUs (AMD EPYC, Intel Xeon).", "HSE06 single point without a core hole, in VASP, from a semilocal warm-up, 3 runs (160 atoms): 587 to 729 s each on 16 vCPUs (AMD EPYC, Intel Xeon).", "HSE06 single point with a core hole, in VASP, from a semilocal warm-up, 8 runs (160 atoms): 397 to 755 s each on 16 vCPUs (AMD EPYC, Intel Xeon).", "PBEsol single points without a core hole and with each, in VASP, from a semilocal warm-up, 4 runs (160 atoms): 180 to 466 s each on 16 vCPUs (AMD EPYC).", "PBEsol single point without a core hole, in VASP, from a semilocal warm-up (160 atoms): 72 s on 16 vCPUs (AMD EPYC)."]}